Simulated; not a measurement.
{"subject": "A step of wet etching: the Si–O bond of Si(OH)₃–OSiH₃, attacked in water by OH⁻, with 4 further water molecules", "context": "The cluster is a free molecule that stands for one site of SiO₂, with no lattice to hold it. The etchant is met in TMAH, KOH and ammonia baths. Clusters and etchants are crossed systematically, so this needn't be a workable etch, and one step's rate isn't a film's etch rate.", "cluster_smiles": "O[Si:1](O)(O)[O:2][SiH3]", "etchant_smiles": "[OH-:3]", "numbered_atoms": "1 is the centre, 2 leaves it, and 3 or an atom like it attacks. Protons on N, O, S and halogens are free to move, so the names are of the starting forms.", "total_charge": -1, "method": {"search": "A learned potential (OrbMol-v2), with a correction for the solvent that we fitted to DFT, searched at random for the complexes, intermediates and saddles, with protons passing directly or by way of the other molecules. It kept only paths on which the named etchant breaks the named bond, though a water may bind the centre too, and which leave the cluster's other bonds whole. So an attack by another of the molecules, on another bond or on a capping group may be faster. Most of that search ran on a quicker network that we taught to copy the potential, which then refined the lowest. All structures are closed shells, so no path by way of radicals, or of the solid's own electrons and holes, was searched.", "structures_and_vibrations": "B3LYP-D4 in PySCF, in a C-PCM continuum of water with SMD's radii (but at least 2 Å for metals), then converged the lowest candidates, followed each saddle downhill to both its ends by relaxations in short steps, and gave the vibrations, by differences of its forces. Its basis is def2-SVP on H to F, and def2-TZVP on heavier atoms without the main groups' f functions, with diffuse functions on N, chalcogens and halogens. Every structure, vibration and energy here is from DFT or beyond. ", "energies": "Final energies are single points by PySCF, in the def2-TZVPD basis with density fitting, in SMD's continuum of water at 25 °C, with SMD18's radii for Br and I and at least 2 Å for each metal. Elements past Kr have def2's scalar-relativistic core potentials, and there is no other relativity, no spin–orbit coupling and no counterpoise correction. The second continuum is C-PCM, with 1.2 times the van der Waals radii (1.32 Å for H, and at least 2.4 Å for metals) and no surface tensions. The values in a vacuum are on the same structures. There most ions with two or more negative charges don't bind their last electrons, which only the basis holds in. CCSD(T) is a composite estimate of its basis limit in a vacuum, with ωB97M-V's solvation energy added: Hartree–Fock in quadruple zeta, MP2's correlation extrapolated from triple and quadruple zeta (both by PySCF), and Psi4's DLPNO-CCSD(T) less its local MP2 in triple zeta, with its normal cut-offs, but for a tight one on pairs and looser ones on triples. The bases are jun-cc-pV(n+d)Z for H, B to F and Al to Cl, cc-pwCVnZ for the d block, and aug-cc-pwCVnZ less its highest diffuse shell for the heavier p block, with core potentials from Cu on. The d block's outer cores and the heavier p block's d shells are correlated, and other cores are frozen. On 14 small reactions of ours, the local approximation was 0.014 eV (0.6% of their mean size) from canonical CCSD(T) on average, and at most 0.04 eV (3%), and bound every complex a little too weakly.", "charges_and_bond_orders": "Charges, Wiberg's bond orders (both in intrinsic atomic orbitals) and frontier levels are ωB97M-V's in SMD. Atoms are numbered by their lines in that point's own structure, and angles are in degrees.", "free_energies": "A free energy adds to each method's energy the zero-point and thermal terms of a rigid rotor and harmonic oscillator, with Grimme's free-rotor entropy for soft modes, at 1 mol/L. Each state is the lowest arrangement that was found for it, with no symmetry number or entropy of conformers, so values are for one bond. Changes of conformer and of hydrogen bonds, the moves of protons away from an intermediate's centre or within the reactants' and products' complexes, and a metal's uptake of water are all taken to be fast.", "barriers_and_rates": "The barrier is the largest rise in free energy along the path, from the separate reactants, their complex, or any intermediate that is reached before that rise's top. B3LYP-D4, with estimated thermal terms, judges which minima off the path are so reached. But where such a minimum seemed deep enough to raise the barrier, and its way in lay within about 30 kJ/mol of that top, ωB97M-V at 25 °C settles it for all methods. Every method's barrier is along the path that is lowest by ωB97M-V, which needn't be its own lowest. Rates are Eyring's, with no tunnelling or recrossing. The continuum is that of pure water at 25 °C at every temperature, which is a rough stand-in for a hot or concentrated bath, and its own entropy is counted in the energy. Bringing molecules together costs a gas's entropy here, so a barrier from the separate reactants probably grows too fast with temperature, by roughly 15 kJ/mol in 100 K, and these rates give no reliable activation energy."}, "known_errors": "These calculations missed their check against measurements, in every method. On 31 measured rates of molecules in water, ωB97M-V's barriers are 13 kJ/mol (17%) off on average, which is over a hundredfold in rate. It orders 49 of 53 clearly different pairs of molecules' rates rightly, but its differences are about as far off as the measured ones are large. Against 19 etch rates of Si, Ge and their compounds, each taken as one site's barrier, it's 27 kJ/mol (30%) off, and orders only 16 of 21 clear pairs rightly, so it doesn't predict selectivities. Its 22 activation energies are 30 kJ/mol (51%) too low on average. No molecule tested an oxidation, fluoride's attack on Si, or any bond of Si or Ge but Si–O, and nothing tested HfO₂, ZrO₂, a low-k film or any III–V compound but AlN. For Si–O bonds, ωB97M-V's barriers are 13 kJ/mol (19%) too high on average for four methylsiloxanes with H₃O⁺ and OH⁻, but 30 (30%) too low against six etch rates of silica. Water's own path also runs in such a bath, so a barrier above water's doesn't mean that this etchant slows the step. In our own tests, three new searches in place of the one, with an earlier and less thorough way of following them up, moved 102 barriers by 4 kJ/mol (6%) on average, 13 of them by over 10, and by at most 26. Converging and vibrating the structures again in a triple-zeta basis on every atom moved 21 smaller cases' barriers by 1.2 kJ/mol (1.4%) on average, and by at most 4. The forces leave out the grid's response. Adding it, on a finer grid, moved 34 structures' free energies by 0.3 kJ/mol on average (0.4% of a typical barrier), and by at most 3.", "separate_reactants": {"about": "The zero of every level is the cluster alone at 1 mol/L, and the etchant together with its waters at 1 mol/L, each in the continuum. The etchant's waters are arranged as in a further search, for forms with fewer hydrogen bonds, whose softer vibrations lower the free energy. ", "cluster": {"centre": "Si2", "centre's_charge": 1.97, "centre's_neighbours": [{"atoms": "Si2–O5", "group": "O(Si), which leaves", "length_ang": 1.618, "bond_order": 0.72, "charge": -1.03, "hydrogen_bonds_accepted": 0}, {"atoms": "Si2–O1", "group": "OH", "length_ang": 1.633, "bond_order": 0.75, "charge": -0.91, "hydrogen_bonds_accepted": 0, "angle_from_the_leaving_atom": 112}, {"atoms": "Si2–O3", "group": "OH", "length_ang": 1.638, "bond_order": 0.75, "charge": -0.92, "hydrogen_bonds_accepted": 0, "angle_from_the_leaving_atom": 105}, {"atoms": "Si2–O4", "group": "OH", "length_ang": 1.633, "bond_order": 0.75, "charge": -0.91, "hydrogen_bonds_accepted": 0, "angle_from_the_leaving_atom": 112}], "highest_filled_eV": -11.136, "lowest_empty_eV": 0.59}, "etchant_with_its_waters": {"molecules": "OH⁻ + 4 H₂O", "highest_filled_eV": -9.997}}, "mechanism": "associative: the centre takes a new group, and the bond breaks afterwards", "lowest_path_found": [{"point": "the reactants' complex", "molecules": "Si₂H₅O₄⁻ + 5 H₂O", "free_energy_at_25_C_kJ_per_mol": {"ωB97M-V": -15.7, "PBE0-D3(BJ)": -21.4, "r²SCAN-D4": -20.6, "LC-ωPBE-D3(BJ)": -13.6, "ωB97M-V in C-PCM": -19.9}, "energy_without_thermal_terms_by_ωB97M-V_kJ_per_mol": -90.6, "centre": "Si2", "centre's_charge": 1.88, "centre's_neighbours": [{"atoms": "Si2–O5", "group": "O(Si), which leaves", "length_ang": 1.655, "bond_order": 0.67, "charge": -1.02, "hydrogen_bonds_accepted": 0}, {"atoms": "Si2–O1", "group": "OH", "length_ang": 1.644, "bond_order": 0.74, "charge": -0.95, "hydrogen_bonds_accepted": 0, "angle_from_the_leaving_atom": 104}, {"atoms": "Si2–O3", "group": "OH", "length_ang": 1.655, "bond_order": 0.72, "charge": -0.95, "hydrogen_bonds_accepted": 0, "angle_from_the_leaving_atom": 107}, {"atoms": "Si2–O4", "group": "O", "length_ang": 1.597, "bond_order": 0.89, "charge": -1.04, "hydrogen_bonds_accepted": 3, "angle_from_the_leaving_atom": 111}]}, {"point": "saddle 1", "what": "Between the two ends of its descents, Si2–O7 forms and H12 moves from O7 to O1.", "unstable_mode_per_cm": "199i", "that_mode_mostly_changes": ["Si2–O7"], "free_energy_at_25_C_kJ_per_mol": {"ωB97M-V": 45.5, "PBE0-D3(BJ)": 48.6, "r²SCAN-D4": 42.9, "LC-ωPBE-D3(BJ)": 53.6, "ωB97M-V in C-PCM": 38.3}, "energy_without_thermal_terms_by_ωB97M-V_kJ_per_mol": -38.5, "centre": "Si2", "centre's_charge": 1.89, "centre's_neighbours": [{"atoms": "Si2–O5", "group": "O(Si), which leaves", "length_ang": 1.664, "bond_order": 0.65, "charge": -1.03, "hydrogen_bonds_accepted": 0}, {"atoms": "Si2–O1", "group": "OH", "length_ang": 1.663, "bond_order": 0.7, "charge": -0.88, "hydrogen_bonds_accepted": 1, "angle_from_the_leaving_atom": 98}, {"atoms": "Si2–O3", "group": "OH", "length_ang": 1.65, "bond_order": 0.74, "charge": -0.91, "hydrogen_bonds_accepted": 0, "angle_from_the_leaving_atom": 99}, {"atoms": "Si2–O4", "group": "OH", "length_ang": 1.652, "bond_order": 0.72, "charge": -0.9, "hydrogen_bonds_accepted": 1, "angle_from_the_leaving_atom": 100}, {"atoms": "Si2–O7", "group": "OH", "length_ang": 2.38, "bond_order": 0.22, "charge": -0.93, "hydrogen_bonds_accepted": 2, "angle_from_the_leaving_atom": 176}]}, {"point": "intermediate 1", "what": "an adduct", "molecules": "Si₂H₇O₅⁻ + 4 H₂O", "free_energy_at_25_C_kJ_per_mol": {"ωB97M-V": 8.7, "PBE0-D3(BJ)": 13.7, "r²SCAN-D4": 9.9, "LC-ωPBE-D3(BJ)": 14.9, "ωB97M-V in C-PCM": 3.2}, "energy_without_thermal_terms_by_ωB97M-V_kJ_per_mol": -80.3, "centre": "Si2", "centre's_charge": 1.85, "centre's_neighbours": [{"atoms": "Si2–O5", "group": "O(Si), which leaves", "length_ang": 1.793, "bond_order": 0.51, "charge": -1.02, "hydrogen_bonds_accepted": 1}, {"atoms": "Si2–O1", "group": "OH", "length_ang": 1.769, "bond_order": 0.55, "charge": -0.9, "hydrogen_bonds_accepted": 1, "angle_from_the_leaving_atom": 178}, {"atoms": "Si2–O3", "group": "OH", "length_ang": 1.685, "bond_order": 0.69, "charge": -0.93, "hydrogen_bonds_accepted": 0, "angle_from_the_leaving_atom": 91}, {"atoms": "Si2–O4", "group": "OH", "length_ang": 1.69, "bond_order": 0.68, "charge": -0.91, "hydrogen_bonds_accepted": 0, "angle_from_the_leaving_atom": 89}, {"atoms": "Si2–O7", "group": "OH", "length_ang": 1.702, "bond_order": 0.65, "charge": -0.89, "hydrogen_bonds_accepted": 1, "angle_from_the_leaving_atom": 90}]}, {"point": "saddle 2", "what": "Between the two ends of its descents, Si2–O5 breaks.", "unstable_mode_per_cm": "192i", "that_mode_mostly_changes": ["Si2–O5"], "free_energy_at_25_C_kJ_per_mol": {"ωB97M-V": 31.4, "PBE0-D3(BJ)": 36.1, "r²SCAN-D4": 29.8, "LC-ωPBE-D3(BJ)": 39.8, "ωB97M-V in C-PCM": 29.5}, "energy_without_thermal_terms_by_ωB97M-V_kJ_per_mol": -54.8, "centre": "Si2", "centre's_charge": 1.88, "centre's_neighbours": [{"atoms": "Si2–O5", "group": "O(Si), which leaves", "length_ang": 2.241, "bond_order": 0.26, "charge": -1.03, "hydrogen_bonds_accepted": 2}, {"atoms": "Si2–O1", "group": "OH", "length_ang": 1.658, "bond_order": 0.73, "charge": -0.9, "hydrogen_bonds_accepted": 0, "angle_from_the_leaving_atom": 84}, {"atoms": "Si2–O3", "group": "OH", "length_ang": 1.657, "bond_order": 0.71, "charge": -0.9, "hydrogen_bonds_accepted": 1, "angle_from_the_leaving_atom": 85}, {"atoms": "Si2–O4", "group": "OH", "length_ang": 1.686, "bond_order": 0.66, "charge": -0.94, "hydrogen_bonds_accepted": 0, "angle_from_the_leaving_atom": 174}, {"atoms": "Si2–O7", "group": "OH", "length_ang": 1.667, "bond_order": 0.69, "charge": -0.87, "hydrogen_bonds_accepted": 1, "angle_from_the_leaving_atom": 82}]}, {"point": "the products' complex", "molecules": "SiH₄O₄ + SiH₃O⁻ + 4 H₂O", "free_energy_at_25_C_kJ_per_mol": {"ωB97M-V": -10.2, "PBE0-D3(BJ)": -19.1, "r²SCAN-D4": -22.7, "LC-ωPBE-D3(BJ)": -6.1, "ωB97M-V in C-PCM": -19.4}, "energy_without_thermal_terms_by_ωB97M-V_kJ_per_mol": -87.8, "centre": "Si2", "centre's_charge": 1.93, "centre's_neighbours": [{"atoms": "Si2–O5", "group": "O(Si), which leaves", "length_ang": 3.62, "bond_order": 0, "charge": -1.03, "hydrogen_bonds_accepted": 3}, {"atoms": "Si2–O1", "group": "OH", "length_ang": 1.646, "bond_order": 0.73, "charge": -0.92, "hydrogen_bonds_accepted": 0}, {"atoms": "Si2–O3", "group": "OH", "length_ang": 1.625, "bond_order": 0.79, "charge": -0.96, "hydrogen_bonds_accepted": 0}, {"atoms": "Si2–O4", "group": "OH", "length_ang": 1.63, "bond_order": 0.76, "charge": -0.95, "hydrogen_bonds_accepted": 0}, {"atoms": "Si2–O7", "group": "OH", "length_ang": 1.647, "bond_order": 0.72, "charge": -0.92, "hydrogen_bonds_accepted": 1}]}], "barrier": {"at_25_C_kJ_per_mol": {"ωB97M-V": 61.2, "PBE0-D3(BJ)": 69.9, "r²SCAN-D4": 63.6, "LC-ωPBE-D3(BJ)": 67.3, "ωB97M-V in C-PCM": 58.2}, "range_over_the_methods_kJ_per_mol": 11.7, "that_range_as_percent_of_ωB97M-V's_barrier": 19, "by_ωB97M-V_it_runs": "from the reactants' complex to saddle 1", "its_parts_by_ωB97M-V_kJ_per_mol": {"energy_in_a_vacuum": 31.0, "the_continuum": 21.1, "zero_point_energy": 2.0, "thermal_enthalpy": -4.6, "minus_T_times_entropy": 11.7}, "the_same_rise_by_the_structures'_B3LYP-D4_kJ_per_mol": 77.8}, "rates": [{"celsius": 25, "barrier_by_ωB97M-V_kJ_per_mol": 61.2, "log10_of_the_rate_per_second_with_1_mol_per_L_of_etchant": {"ωB97M-V": 2.1, "PBE0-D3(BJ)": 0.5, "r²SCAN-D4": 1.7, "LC-ωPBE-D3(BJ)": 1.0, "ωB97M-V in C-PCM": 2.6}, "log10_of_the_dilute_rate_constant_from_the_separate_reactants_by_ωB97M-V_L_per_mol_s": 4.8}, {"celsius": 80, "barrier_by_ωB97M-V_kJ_per_mol": 62.8, "log10_of_the_rate_per_second_with_1_mol_per_L_of_etchant": {"ωB97M-V": 3.6, "PBE0-D3(BJ)": 2.3, "r²SCAN-D4": 3.2, "LC-ωPBE-D3(BJ)": 2.7, "ωB97M-V in C-PCM": 4.0}}], "net_reaction": {"about": "That bond's reaction with the neutral reagent, between separate molecules in the continuum with no explicit water, each at 1 mol/L but for water, which is pure. Against eight measured equilibria, ωB97M-V's net reactions are 28 kJ/mol (109%) too favourable for the four in which HF replaces a borate's OH, and 6 (47%) off on average for the rest.", "smiles": "O + O[Si](O)(O)O[SiH3] >> O[SiH3] + O[Si](O)(O)O", "free_energy_at_25_C_kJ_per_mol": {"ωB97M-V": 4.7, "PBE0-D3(BJ)": 5.0, "r²SCAN-D4": 3.9, "LC-ωPBE-D3(BJ)": 6.6, "CCSD(T)": 7.1, "ωB97M-V in C-PCM": 5.4}, "energy_without_thermal_terms_by_ωB97M-V_kJ_per_mol": 17.2}, "starts_in_the_search": 9357, "series": ["Si–OSiH₃, with OH or F on the centre, in which what changes is the number of F groups on the centre", "Si–OSiH₃, with OH or OSiH₃ on the centre, in which what changes is the number of OSiH₃ groups on the centre", "Si(OH)₂–OSiH₃, with OH or O⁻ on the centre, in which what changes is the number of O⁻ groups on the centre", "Si(OH)₃ bound to another Si through O, in which what changes is the group that leaves", "Si–OSiH₃, with OH or CH₃ on the centre, in which what changes is the number of CH₃ groups on the centre", "Si–OSiH₃, with OH or H on the centre, in which what changes is the number of H groups on the centre", "Si–OSiH₃, with OH or NH₂ on the centre, in which what changes is the number of NH₂ groups on the centre", "Si(OH)₃ bound to SiH₃ through a bridge, in which what changes is the bridge", "Si(OH)₃–OSiH₃ with each etchant"], "structures_ang": {"the separate cluster": ["O -1.291 1.929 0.038", "Si -0.788 0.436 0.470", "O 0.247 0.451 1.739", "O -2.203 -0.311 0.795", "O 0.019 -0.307 -0.720", "Si 1.414 -0.958 -1.309", "H -0.630 2.605 -0.171", "H -0.037 0.858 2.571", "H -2.192 -1.245 1.052", "H 2.207 0.100 -1.977", "H 2.203 -1.549 -0.201", "H 1.050 -2.008 -2.287"], "the reactants' complex": ["O 1.696 -1.080 -1.555", "Si 0.718 -0.797 -0.264", "O 1.640 -1.066 1.083", "O 0.023 0.641 -0.259", "O -0.412 -2.004 -0.339", "Si -1.939 -2.383 0.119", "O 0.066 -0.637 3.316", "O -1.906 1.122 -2.030", "O 1.507 2.716 -0.867", "O 3.206 1.100 -2.252", "O -1.394 1.176 1.890", "H 2.269 -0.329 -1.847", "H 1.159 -0.936 1.936", "H 3.134 1.316 -3.194", "H -2.007 -2.593 1.588", "H -2.887 -1.300 -0.250", "H -2.333 -3.634 -0.570", "H -0.464 -1.436 3.460", "H -2.618 0.507 -1.800", "H -1.181 0.921 -1.369", "H 0.923 1.942 -0.583", "H 1.887 3.064 -0.047", "H 2.655 1.782 -1.788", "H -0.554 0.007 2.886", "H -0.882 0.997 1.039", "H -2.305 0.905 1.699"], "saddle 1": ["O 0.256 0.447 1.649", "Si -0.404 1.076 0.259", "O -1.652 2.146 0.400", "O -0.371 0.126 -1.092", "O 0.825 2.137 -0.104", "Si 1.960 2.390 -1.255", "O -2.076 -0.487 0.913", "O -0.798 -2.857 1.030", "O -2.792 -1.156 -1.436", "O 1.404 -2.060 -0.699", "O 2.747 -0.722 1.382", "H -0.347 -0.230 2.006", "H -2.490 1.710 0.617", "H -1.194 -0.367 -1.326", "H 2.843 1.206 -1.408", "H 2.782 3.553 -0.841", "H 1.336 2.688 -2.571", "H -2.673 -0.238 1.633", "H -0.025 -2.676 0.458", "H -1.307 -1.999 1.027", "H 1.908 -0.230 1.541", "H -3.429 -0.527 -1.806", "H 0.834 -1.308 -0.967", "H 1.991 -1.664 -0.017", "H 3.370 -0.055 1.055", "H -2.698 -0.907 -0.449"], "intermediate 1": ["O 0.061 -2.388 0.032", "Si 0.574 -0.824 0.680", "O 1.227 -0.492 -0.837", "O 1.507 -1.530 1.900", "O 1.083 0.789 1.276", "Si 2.079 1.255 2.481", "O -1.048 -0.428 1.015", "O -1.318 1.822 -2.358", "O -1.096 -2.502 -2.373", "O -0.019 2.924 -0.124", "O -2.550 -0.371 -1.311", "H -0.550 -2.860 0.614", "H 1.660 0.372 -0.859", "H 1.525 -2.496 1.857", "H 3.474 0.770 2.301", "H 2.118 2.742 2.479", "H 1.608 0.822 3.824", "H -1.127 0.436 1.445", "H -1.813 1.032 -2.014", "H -1.999 2.413 -2.711", "H -0.459 -2.187 -3.032", "H -0.603 -2.476 -1.503", "H -0.474 2.533 -0.903", "H 0.364 2.157 0.359", "H -2.087 -0.392 -0.439", "H -2.137 -1.120 -1.800"], "saddle 2": ["O 1.281 1.811 -1.580", "Si 0.463 0.397 -1.299", "O 1.334 -0.832 -0.607", "O 0.423 -0.174 -2.885", "O 0.287 1.169 0.797", "Si -0.202 2.614 1.354", "O -1.199 0.369 -1.170", "O -0.406 -2.954 0.099", "O 2.375 -0.038 1.866", "O -0.988 -0.963 2.089", "O -2.423 -2.067 -1.647", "H 1.540 2.310 -0.793", "H 1.745 -0.670 0.270", "H 1.291 -0.297 -3.293", "H -1.624 2.903 1.001", "H -0.088 2.689 2.838", "H 0.617 3.731 0.790", "H -1.516 0.606 -0.286", "H -1.147 -2.786 -0.525", "H 0.285 -2.324 -0.198", "H 1.586 0.523 1.624", "H 2.064 -0.609 2.586", "H -0.533 -0.205 1.653", "H -0.843 -1.709 1.469", "H -2.029 -1.166 -1.579", "H -2.294 -2.327 -2.572"], "the products' complex": ["O -0.640 -3.574 -0.847", "Si -0.553 -2.049 -0.232", "O 0.984 -1.523 -0.251", "O -1.160 -2.239 1.270", "O 1.377 1.003 -0.486", "Si 2.849 1.666 -0.483", "O -1.516 -1.025 -1.090", "O -0.413 1.705 1.363", "O -0.280 0.858 -2.496", "O -0.407 -0.385 3.058", "O -2.900 0.924 0.286", "H -0.457 -3.686 -1.791", "H 1.168 -0.520 -0.327", "H -0.888 -1.571 1.958", "H 3.925 0.665 -0.203", "H 3.194 2.300 -1.793", "H 2.989 2.736 0.553", "H -1.072 -0.371 -1.705", "H -1.293 1.518 0.965", "H 0.253 1.467 0.655", "H 0.198 0.545 -3.278", "H 0.424 0.987 -1.783", "H -0.348 0.425 2.477", "H 0.499 -0.545 3.365", "H -2.503 0.153 -0.184", "H -3.431 0.537 0.998"]}, "run_times": ["search by a learned potential (OrbMol-v2) plus a model of solvation (26 atoms): 729 s on 32 vCPUs (AMD EPYC).", "convergence of saddles, with the descents to their ends, by B3LYP-D4 in C-PCM water, in PySCF, 2 runs (26 atoms): 562 to 626 s each on 8 vCPUs (AMD EPYC).", "relaxation of the lowest candidates by B3LYP-D4 in C-PCM water, in PySCF, 3 runs (26 atoms): 325 to 391 s each on 8 vCPUs (AMD EPYC).", "vibrations by B3LYP-D4 in C-PCM water, in PySCF, 5 runs (26 atoms): 493 to 1,033 s each on 16 vCPUs (AMD EPYC, Intel Xeon).", "search by a learned potential (OrbMol-v2) plus a model of solvation, 2 runs (12 to 14 atoms): 74 to 384 s each on 16 vCPUs (AMD EPYC).", "relaxation of the lowest candidates by B3LYP-D4 in C-PCM water, in PySCF, 5 runs (3 to 14 atoms): 17 to 195 s each on 4 vCPUs (AMD EPYC).", "vibrations by B3LYP-D4 in C-PCM water, in PySCF, 5 runs (3 to 14 atoms): 7 to 258 s each on 4 vCPUs (AMD EPYC, Intel Xeon).", "search by a learned potential (OrbMol-v2) plus a model of solvation, with no result as it stopped with an error: 64 s on 16 vCPUs (AMD EPYC).", "search by a learned potential (OrbMol-v2) plus a model of solvation, 3 runs (3 to 9 atoms): 10 to 208 s each on 4 vCPUs (AMD EPYC).", "def2-TZVPD single points in PySCF, in four functionals in SMD water, and in ωB97M-V also in C-PCM and a vacuum, 10 runs (3 to 26 atoms): 18 to 899 s each on 4 vCPUs (AMD EPYC, Intel Xeon)."]}